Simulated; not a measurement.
{"formula": "BiIn3S4", "space_group": "Cc", "property": "point defect", "of": {"defect": "interstitial H"}, "method": {"name": "DD-RSH-CAM supercell at one k-point, with the atoms held where r²SCAN+rVV10 left them after a search in PBEsol, and corrected for its size", "program": "VASP 6.6.1, with our DFT code for the band gap and the permittivities, and pydefect 0.10.1 for the correction", "known_error": "Hydrogen's levels were 0.13 eV from measured ones on average in eight semiconductors."}, "notes": ["Charges from +1 to −1 were calculated, in a supercell of 48 atoms whose images lie 10.4 Å apart. There, at one mean-value k-point, away from Γ, VASP relaxed twelve defect structures with PBEsol, and then, with r²SCAN+rVV10, the best at each charge that the defect held. A relaxation stops, often at its first step in the second functional, once it is predicted to gain under 4 meV more in the first or 8 meV in the second, and that gain is counted. One that runs out of steps may have up to 50 meV left. The size correction (after Kumagai and Oba) uses a static permittivity of 15 to 21 by axis.", "Only its likeliest places were calculated, so a lower one may have been missed. Only the nearest neighbours are listed, so longer bonds may be left out.", "A shallow level's depth isn't the hybrid's own, since the model takes its mass and permittivity from the study in r²SCAN.", "The remaining notes are on the crystal's structure and ground state.", "With spin–orbit coupling a gap in r²SCAN+rVV10 is usually too narrow, so it needn't be nearer the real one than the gap without."], "caution": "The crystal's structure or ground state is in some doubt; see the notes after the results.", "values": {"host_band_gap_eV": 1.27, "stable_charges": [1, 0], "transition_levels": [{"charges": "+1/0", "above_valence_band_eV": 1.25, "below_conduction_band_eV": 0.01, "kind": "shallow donor"}]}, "structure": {"cell": {"a": 13.401, "b": 7.148, "c": 8.696, "beta": 102.54}, "sites": [["Bi", "4a", 0, 0.0901, 0], ["In", "4a", 0.0297, 0.3911, 0.7802], ["In", "4a", 0.278, 0.0822, 0.6333], ["In", "4a", 0.3022, 0.3843, 0.287], ["S", "4a", 0.1734, 0.3974, 0.6315], ["S", "4a", 0.1995, 0.0974, 0.3321], ["S", "4a", 0.3701, 0.2204, 0.0705], ["S", "4a", 0.453, 0.2276, 0.7365]], "relaxed_in": "r²SCAN+rVV10", "starting_structure": "a calculated one from the Alexandria database"}, "ground_state": {"method": "r²SCAN+rVV10", "program": "our DFT code", "energy_above_hull_meV_per_atom": 118, "magnetic_order": "none"}, "notes_on_the_results": {"notes": ["VASP then ran DD-RSH-CAM on two of the defect's structures and on the perfect cell, with the atoms held. Those are the states that were stable in r²SCAN or might become so, and the hybrid hasn't tested any other charge. The valence-band top is the perfect cell's highest level, moved by r²SCAN's step from its k-point to the true top, and the gap of 1.3 eV is DD-RSH-CAM's by our DFT code. These values leave out spin–orbit coupling, which narrows the ground state's gap by 0.13 eV. DD-RSH-CAM's share of exact exchange falls from 100% at short range to 10% at long range, which is the inverse of the crystal's electronic permittivity, and is half way between at 0.4 Å.", "As the Fermi level rises through the gap, the defect's charge goes from +1 to 0. (+1/0) is shallow: no deeper state of its electron was found, and a hydrogen-like model with a calculated band mass of 0.25 free-electron masses binds it by roughly 0.011 eV. No negative state was found to be stable in the gap.", "Counting from the valence-band top, the study from r²SCAN+rVV10's energies, in HSE06's gap of 1.2 eV, has (+1/0) shallow, about 0.011 eV from the conduction-band bottom by a hydrogen-like model.", "At a charge of +1, it has 1 S at 1.35 Å.", "The remaining notes are on the crystal's structure and ground state.", "Spin–orbit coupling narrows the gap in r²SCAN+rVV10 little, if at all. In our tests on such compounds of Pb, Bi or Po, that gap was typically 20 to 30% narrower than HSE06's, which may itself be too wide."]}, "run_times": {"this_property": ["Our DFT code, r²SCAN DFPT permittivity and Born charges with their ground state (16 atoms, 72 k-points, 180-point k-mesh for the density and further k-points of its own for the field's response): 3.0 min on 16 vCPUs (AMD EPYC).", "Our DFT code, RPA@r²SCAN dielectric matrix at one q-point with its ground state (16 atoms, 3 k-points, 1,696 empty bands, 150 eV screening cutoff): 94 s on 16 vCPUs (AMD EPYC).", "Our DFT code, DD-RSH-CAM single point (16 atoms, 36 k-points): 3.3 min on 16 vCPUs (AMD EPYC).", "Our DFT code, DD-RSH-CAM's screened stand-in single point with band energies (16 atoms, 36 k-points, bands at 1 k-point): 3.9 min on 16 vCPUs (AMD EPYC).", "Our DFT code, r²SCAN single point, 2 runs (16 atoms): 21 s (30 k-points) and 37 s (120 k-points) on 4 vCPUs (Intel Xeon).", "Our DFT code, r²SCAN single point with band energies, 3 runs (16 atoms): from 15 s (48 k-points, bands at 4 k-points) to 47 s (72 k-points, bands at 22 k-points) on 4 vCPUs, summing to 1.8 min.", "Our DFT code, HSE06 single point with band energies (16 atoms, 36 k-points, bands at 1 k-point): 1.9 min on 16 vCPUs (AMD EPYC).", "Our DFT code, r²SCAN DFPT Γ-point phonons, permittivity and Born charges with their ground state (16 atoms, 72 k-points, 180-point k-mesh for the density and further k-points of its own for the field's response): 5.4 min on 16 vCPUs (Intel Xeon).", "pydefect, finite-size charge corrections, 13 runs: 2 to 3 s each on 4 vCPUs, summing to 29 s.", "Its runs, timed or not, include those on the perfect crystal, and the semilocal search for the defect's structures."]}}